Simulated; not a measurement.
{"formula": "IrSbS", "space_group": "P2_1/c", "property": "refractive index and optical absorption", "method": {"name": "r²SCAN by independent particles, moved to HSE06's gap, without excitons, local fields, phonons or spin–orbit coupling", "program": "dft", "known_error": "In our tests on 54 crystals with direct gaps over 1.2 eV, it missed the refractive index measured below the gap by 3% on average, while Abbe numbers were about a quarter too high, and absorption near the edge was often only half the measured."}, "notes": ["If p, d or f levels of Ir and Sb form a band edge, spin–orbit coupling mixes them, which can brighten a weak or forbidden transition, though not one that parity forbids, and can shrink the spread between polarisations.", "The onsets share the error of HSE06's gap. In our tests on nine compounds of Pd, Pt or Ir without moments, none an oxide, fluoride or chloride, HSE06 missed the measured gap by 0.3 eV on average, either way.", "Coordinates of k are in the reciprocal axes of the conventional cell."], "caution": "Some of these results are doubtful; see the notes after them.", "values": {"refractive_index_at_long_wavelengths": 3.62, "electronic_permittivity": 13.1, "refractive_index_at_589_nm": 4.35, "refractive_index_at_589_nm_by_polarisation": {"at 44° from c": 4.19, "along b": 4.41, "at 30° from a": 4.45}, "birefringence_at_long_wavelengths": 0.103, "birefringence_at_589_nm": 0.26, "abbe_number": null, "onset_of_direct_absorption_at_1_per_μm_eV": 2.04, "onset_above_band_gap_eV": 0.68, "onset_of_direct_absorption_at_10_per_μm_eV": 2.46, "direct_absorption_at_589_nm_per_μm": 1.5, "efficiency_of_an_ideal_solar_cell_0.5_μm_thick_by_direct_absorption_percent": 13.9}, "structure": {"cell": {"a": 6.26, "b": 6.072, "c": 6.267, "beta": 103.6}, "sites": [["Ir", "4e", 0.234, 0.0116, 0.2424], ["Sb", "4e", 0.3511, 0.6238, 0.1456], ["S", "4e", 0.1424, 0.1233, 0.8525]], "relaxed_in": "r²SCAN", "starting_structure": "a calculated one from the Alexandria database"}, "ground_state": {"method": "r²SCAN", "program": "dft", "energy_above_hull_meV_per_atom": 25, "magnetic_order": "none"}, "notes_on_the_results": {"notes": ["Every transition is moved up by 0.48 eV, which makes the least direct gap 1.83 eV, as in HSE06. The band gap in HSE06 is 1.36 eV, and without phonons nothing is absorbed between the two.", "The transition across r²SCAN's least direct gap, at the zone-boundary point k = (0.5, 0.5, −0.5), is forbidden or nearly so: its Kane energy 2|p|²/m is under 0.01 eV. The first transition at that point whose mean Kane energy is 1 eV or more lies 0.80 eV higher.", "Some polarisation reaches 1 per μm at 2.01 eV, and at 2.12 eV all of them do, a spread of 0.11 eV. The first polarisation lies along b and the last at 39° from a, 90° apart.", "Up to 9 eV, the mean ε₂, smoothed by 0.1 eV, has a peak of 18 at 3.9 eV.", "Light of 589 nm lies above the direct gap, so the index there is the real part of a complex one, which we haven't tested and which can change fast with the wavelength. The mean index rises by 0.7980 from 656 to 486 nm, for an Abbe number of 4.2, which doesn't count, since the crystal absorbs at or near those wavelengths.", "Sunlight (AM1.5G) offers 34.4 mA/cm² above the band gap of 1.36 eV, of which a film 500 nm thick on a mirror, with no reflection at its front, absorbs 14.5 by direct transitions. With only the radiative loss of a perfect absorber with that gap, a film's efficiency would be 13.9%. With so indirect a gap a real film also absorbs with a phonon's help, as silicon does, and could be far more efficient.", "Spin–orbit coupling, which is left out, narrows the least direct gap by 0.08 eV, and may move the onsets by as much.", "The remaining notes are on the crystal's structure and ground state.", "The crystal lies 25 meV per atom above another structure of this formula, one from the Materials Project in space group P2_13.", "Without spin–orbit coupling, a narrow gap in r²SCAN of a compound of Sb, Te, Hg or Tl can be too wide as well as too narrow."]}, "run_times": {"this_property": ["HSE06 single point with band energies (12 atoms, 72 k-points, bands at 4 k-points): 25 s on 16 vCPUs (AMD EPYC).", "r²SCAN single point with independent-particle optics (12 atoms, 144 k-points, 72-point k-mesh for the optics, 142 bands, k·p interpolation between the k-points): 2.1 min on 4 vCPUs (Intel Xeon).", "r²SCAN single point with independent-particle optics (12 atoms, 144 k-points, 1 k-point for the optics, 38 empty bands): 56 s on 4 vCPUs (Intel Xeon).", "Together these used 19 vCPU-minutes."]}}